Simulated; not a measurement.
{"material": "amorphous SiO₂/largely crystalline HfO₂ with an oxide layer of 75% Th and 25% Ge", "family": "dipole layers between amorphous silica and largely crystalline hafnia", "design": {"dopant": "Ge", "codopant": "Th", "share": 75}, "added_cations_1e14_per_cm2": {"Ge": 1.81, "Th": 5.44}, "method": "Learned potentials made this structure. NEP89 quenched the two films, and PET-MAD relaxed them, and then, with every mass set to 25 u, melted the middle of the stack at 5000 K, held it at 3200 K for 4.5 ps, cooled it to 1400 K in 9 ps and then to 100 K, and relaxed it. r²SCAN at 500 eV (PAW, Γ point, dipole correction) then relaxed it for up to 12 steps, towards 0.12 eV/Å. Atoms tagged 0 stayed where the potentials put them, and those tagged 2 moved as one body. The undoped stacks' and crystalline oxides' values were calculated beforehand in the DFT code, with the same PAW files. A threshold shift is the vacuum step of a blank, which is the same stack with a layer of HfO₂, less this stack's.", "check_against_measurements": "This method missed its check: for six elements, differences between mean shifts were 0.32 V off, where 0.25 was allowed and predicting no change gives 0.44. That supports a large change's direction, and not its size. The other quantities are unchecked. No measured shift was compared for Ge. No measured shift was compared for Th.", "limits": "There is no silicon channel, gate metal or fixed charge, and the layer was put at the interface by hand. The potentials have no explicit long-range electrostatics. PET-MAD's energies favour large dipoles more than r²SCAN's do, so it probably exaggerates differences between layers. The slab's free faces can set its gap. The melt's height is fixed by an assumed volume for each oxide, which the added thickness mostly repeats.", "note": "This is one small glass. Its step scatters from glass to glass by 0.6 to 1.2 V, depending on the layer, so only the mean of many is a prediction. A state's shares are as the DFT code divides it among the atoms, and another division would give other shares.", "zero_of_the_shifts": "The blank only adds HfO₂ to HfO₂, which should shift nothing, yet its vacuum step lies 0.26 ± 0.05 V from that of the stack with no layer, for an unknown cause. So the zero of these shifts is unsure by about that much, and those from the blank were mostly more negative than the measured ones.", "threshold_shift_of_all_cells_V": {"mean": -0.305, "standard_error": 0.062, "cells": 126, "mean_from_the_stack_with_no_layer": -0.036}, "r2SCAN": {"vacuum_step_hafnia_less_silica_eV": -1.636, "slab_gap_eV": 4.152, "highest_filled_state_shares": {"O": 0.95, "Si": 0.0, "Hf": 0.04, "Ge": 0.0, "Th": 0.01}, "lowest_empty_state_shares": {"O": 0.44, "Si": 0.01, "Hf": 0.32, "Ge": 0.03, "Th": 0.2}, "threshold_shift_V": 0.72, "largest_force_left_eV_per_angstrom": 0.199, "dopants": {"Ge": {"effective_coordination_number": 5.22, "oxygen_bond_angstrom": 1.848, "share_of_its_oxygens_on_Si": 0.45, "share_of_its_oxygens_on_Hf": 0.55}, "Th": {"effective_coordination_number": 5.21, "oxygen_bond_angstrom": 2.301, "share_of_its_oxygens_on_Si": 0.53, "share_of_its_oxygens_on_Hf": 0.53}}, "Si_O_Si_bridges": 37, "oxygens_on_one_Si": 22, "O_O_bonds": 0}, "structure_from_the_learned_potentials": {"cell_angstrom": [10.5, 10.5, 30.0], "elements": "O O O O O O O O O O Si O O Si O Si O Si Si Si O O Si O Si Si O O O O O O O O O Si Si Si Si O O O O Si Si Si Si O O O O O O Si O Si Si Si O Si Si O O O Si O O O O O O O O O Hf O O Hf O O O O Hf Hf O Hf Hf O O O O O O O Hf Hf Hf O O O Hf O O O O Hf O O O O O Hf Hf O O O O Hf O O O Hf Hf O O Hf Hf O O O Hf O Hf O O Hf Hf O Hf O Hf O O O O O O O Ge Th O O Th O O Th O Ge O O O O O O Th Th Th O", "tags": "111111010110011001101100110001111110100000001100101011010100010101000000212212122222111121121111122112211112221212222211212122112222211111212211111111111111111111111111", "positions_angstrom": [[2.218, 6.832, 12.548], [2.534, 7.818, 20.54], [9.491, 10.152, 10.977], [1.41, 0.412, 9.959], [9.308, 6.448, 11.288], [6.018, 1.858, 15.336], [4.453, 9.65, 6.921], [6.144, 6.788, 13.514], [8.537, 1.467, 6.472], [9.859, 4.037, 10.636], [2.516, 8.386, 12.994], [7.376, 3.233, 5.159], [0.946, 4.693, 7.161], [3.721, 2.688, 12.469], [5.638, 9.679, 13.106], [6.876, 3.673, 9.083], [5.668, 2.308, 6.684], [4.417, 1.614, 15.129], [1.697, 1.956, 10.38], [7.638, 4.477, 6.2], [7.471, 4.773, 10.106], [6.973, 2.104, 9.618], [7.037, 1.801, 5.944], [3.736, 7.984, 8.98], [10.002, 3.236, 12.025], [10.42, 10.288, 9.678], [4.227, 7.091, 6.573], [0.634, 2.072, 6.752], [2.06, 8.692, 7.054], [8.502, 1.475, 16.551], [3.622, 8.178, 14.233], [4.198, 5.854, 10.601], [4.056, 1.523, 13.552], [0.708, 2.223, 11.644], [2.632, 3.686, 13.203], [10.15, 5.696, 7.185], [7.015, 2.182, 16.636], [1.544, 3.213, 7.49], [5.978, 0.838, 9.331], [6.539, 0.26, 5.567], [0.088, 8.867, 8.887], [5.784, 6.479, 8.55], [7.687, 3.846, 7.698], [4.573, 2.698, 7.81], [4.969, 9.393, 11.631], [4.809, 7.029, 9.744], [0.469, 8.68, 7.305], [9.09, 5.178, 6.06], [5.488, 8.051, 10.875], [5.279, 3.87, 8.725], [3.356, 9.278, 11.882], [10.352, 9.984, 6.529], [5.71, 0.115, 10.784], [9.806, 0.965, 15.692], [9.738, 0.863, 8.659], [7.369, 7.655, 14.05], [5.798, 6.813, 6.942], [9.025, 5.334, 10.164], [4.536, 1.378, 8.766], [9.944, 0.983, 7.059], [3.575, 8.362, 7.391], [7.337, 3.749, 16.607], [6.461, 5.6, 6.113], [3.333, 2.515, 15.923], [6.073, 9.755, 6.784], [3.163, 2.097, 11.072], [9.519, 5.755, 8.678], [6.605, 8.215, 6.632], [3.15, 3.108, 7.149], [6.627, 10.364, 8.2], [1.504, 2.949, 9.078], [10.481, 7.232, 6.788], [4.672, 1.41, 23.023], [3.802, 5.322, 15.044], [1.17, 8.132, 24.413], [1.167, 9.386, 22.83], [6.137, 3.4, 20.105], [6.418, 5.547, 23.313], [7.906, 8.155, 17.77], [1.172, 6.66, 23.025], [6.418, 4.172, 24.783], [8.166, 9.388, 22.83], [9.919, 5.549, 23.313], [4.671, 2.88, 24.415], [6.538, 8.33, 20.3], [1.173, 4.463, 20.546], [9.992, 1.373, 19.549], [9.923, 5.151, 21.196], [8.169, 6.663, 23.023], [4.566, 9.466, 19.016], [4.652, 8.308, 16.649], [1.173, 4.134, 22.833], [4.21, 0.008, 15.574], [1.031, 9.917, 18.922], [9.715, 8.929, 18.052], [1.144, 9.132, 20.781], [1.36, 3.808, 14.78], [2.921, 1.732, 24.84], [2.919, 4.173, 24.791], [3.282, 1.097, 18.146], [7.959, 4.422, 20.632], [9.915, 1.734, 24.84], [2.921, 6.984, 24.841], [6.354, 5.566, 21.25], [9.256, 0.316, 14.341], [4.159, 6.065, 16.742], [4.11, 4.569, 18.093], [6.419, 9.424, 24.788], [8.17, 1.415, 23.014], [4.67, 6.662, 23.021], [2.446, 7.15, 17.113], [9.917, 0.298, 23.314], [4.662, 4.875, 20.226], [6.418, 6.981, 24.84], [9.919, 6.983, 24.839], [4.676, 9.387, 22.828], [4.667, 4.135, 22.832], [2.919, 0.298, 23.313], [2.898, 5.311, 21.203], [1.682, 4.271, 16.794], [1.168, 1.41, 23.03], [4.309, 8.567, 20.838], [4.671, 8.132, 24.413], [3.024, 10.286, 21.14], [2.92, 9.425, 24.782], [8.169, 2.882, 24.409], [2.745, 3.034, 18.014], [1.008, 2.729, 19.275], [8.169, 4.14, 22.827], [6.424, 1.731, 24.838], [8.169, 8.132, 24.414], [9.918, 4.175, 24.784], [6.422, 0.295, 23.312], [10.261, 7.137, 17.335], [8.791, 2.654, 20.148], [8.085, 9.436, 20.733], [5.995, 7.987, 18.299], [3.494, 3.086, 19.964], [1.169, 2.883, 24.417], [10.485, 10.294, 16.656], [2.92, 5.545, 23.318], [9.914, 9.425, 24.785], [9.798, 8.352, 20.126], [6.118, 6.324, 17.09], [6.729, 8.719, 15.162], [10.45, 4.263, 13.246], [0.348, 2.192, 15.391], [10.064, 0.254, 21.196], [5.034, 9.063, 14.828], [8.113, 0.259, 12.544], [8.702, 2.361, 12.4], [8.613, 10.452, 19.01], [10.313, 6.883, 13.2], [6.221, 1.588, 17.913], [6.557, 0.287, 21.189], [4.343, 5.648, 12.815], [0.6, 5.723, 15.297], [1.106, 5.986, 17.153], [1.171, 5.465, 18.894], [8.224, 5.436, 19.005], [5.01, 3.606, 12.278], [1.056, 8.826, 13.474], [4.725, 6.819, 19.395], [8.336, 8.444, 13.009], [5.137, 1.436, 19.821], [2.837, 9.63, 17.4], [8.263, 5.708, 16.905], [8.48, 6.682, 14.759]]}, "structure_after_r2SCAN": {"cell_angstrom": [10.5, 10.5, 30.0], "elements": "O O O O O O O O O O Si O O Si O Si O Si Si Si O O Si O Si Si O O O O O O O O O Si Si Si Si O O O O Si Si Si Si O O O O O O Si O Si Si Si O Si Si O O O Si O O O O O O O O O Hf O O Hf O O O O Hf Hf O Hf Hf O O O O O O O Hf Hf Hf O O O Hf O O O O Hf O O O O O Hf Hf O O O O Hf O O O Hf Hf O O Hf Hf O O O Hf O Hf O O Hf Hf O Hf O Hf O O O O O O O Ge Th O O Th O O Th O Ge O O O O O O Th Th Th O", "tags": "111111010110011001101100110001111110100000001100101011010100010101000000212212122222111121121111122112211112221212222211212122112222211111212211111111111111111111111111", "positions_angstrom": [[2.445, 6.747, 12.611], [3.064, 7.766, 20.251], [9.506, 10.182, 10.959], [1.442, 0.399, 9.926], [9.403, 6.333, 11.263], [6.482, 1.699, 15.029], [4.453, 9.65, 6.921], [6.154, 7.154, 13.853], [8.537, 1.467, 6.472], [9.812, 3.904, 10.545], [2.668, 8.337, 13.003], [7.376, 3.233, 5.159], [0.946, 4.693, 7.161], [3.917, 2.65, 12.361], [5.787, 9.613, 12.992], [6.876, 3.673, 9.083], [5.668, 2.308, 6.684], [4.852, 1.478, 14.957], [1.758, 1.935, 10.355], [7.638, 4.477, 6.2], [7.46, 4.782, 10.106], [6.967, 2.106, 9.622], [7.037, 1.801, 5.944], [3.736, 7.984, 8.98], [10.034, 3.171, 11.966], [10.436, 10.296, 9.669], [4.227, 7.091, 6.573], [0.634, 2.072, 6.752], [2.06, 8.692, 7.054], [8.881, 1.253, 16.356], [3.704, 8.272, 14.274], [4.13, 5.799, 10.534], [4.344, 1.482, 13.408], [0.797, 2.215, 11.635], [2.85, 3.665, 13.113], [10.15, 5.696, 7.185], [7.432, 2.03, 16.375], [1.544, 3.213, 7.49], [5.978, 0.838, 9.331], [6.539, 0.26, 5.567], [0.088, 8.867, 8.887], [5.784, 6.479, 8.55], [7.687, 3.846, 7.698], [4.573, 2.698, 7.81], [5.049, 9.317, 11.574], [4.774, 6.98, 9.713], [0.469, 8.68, 7.305], [9.09, 5.178, 6.06], [5.523, 7.908, 10.894], [5.279, 3.87, 8.725], [3.452, 9.206, 11.841], [10.352, 9.984, 6.529], [5.721, 0.034, 10.714], [10.181, 0.766, 15.49], [9.738, 0.863, 8.659], [7.645, 7.793, 14.092], [5.798, 6.813, 6.942], [9.041, 5.259, 10.135], [4.536, 1.378, 8.766], [9.944, 0.983, 7.059], [3.575, 8.362, 7.391], [7.826, 3.583, 16.309], [6.461, 5.6, 6.113], [3.897, 2.408, 15.842], [6.073, 9.755, 6.784], [3.243, 2.052, 11.019], [9.519, 5.755, 8.678], [6.605, 8.215, 6.632], [3.15, 3.108, 7.149], [6.627, 10.364, 8.2], [1.504, 2.949, 9.078], [10.481, 7.232, 6.788], [5.216, 1.312, 22.803], [4.299, 5.208, 14.868], [1.713, 8.033, 24.192], [1.711, 9.287, 22.609], [6.613, 3.271, 19.912], [6.962, 5.448, 23.092], [8.424, 7.995, 17.551], [1.716, 6.561, 22.805], [6.962, 4.074, 24.562], [8.709, 9.289, 22.61], [10.463, 5.45, 23.092], [5.215, 2.781, 24.194], [7.06, 8.199, 20.087], [1.753, 4.281, 20.354], [10.478, 1.248, 19.312], [10.48, 4.984, 20.976], [8.712, 6.564, 22.802], [5.13, 9.381, 18.795], [5.137, 8.142, 16.456], [1.716, 4.035, 22.612], [4.639, -0.099, 15.438], [1.498, 9.816, 18.702], [10.201, 8.786, 17.872], [1.653, 9.036, 20.562], [1.486, 3.716, 14.565], [3.465, 1.634, 24.62], [3.462, 4.074, 24.571], [3.703, 0.987, 18.019], [8.488, 4.269, 20.427], [10.458, 1.635, 24.62], [3.465, 6.885, 24.62], [6.896, 5.45, 21.03], [9.662, 0.155, 14.121], [4.683, 5.942, 16.557], [4.614, 4.444, 17.889], [6.962, 9.325, 24.568], [8.713, 1.317, 22.794], [5.213, 6.563, 22.801], [2.93, 6.981, 16.883], [10.46, 0.199, 23.093], [5.178, 4.775, 20.011], [6.962, 6.882, 24.619], [10.463, 6.885, 24.618], [5.219, 9.288, 22.607], [5.21, 4.036, 22.611], [3.462, 0.199, 23.092], [3.439, 5.246, 21.003], [2.101, 4.135, 16.512], [1.712, 1.312, 22.809], [4.85, 8.482, 20.606], [5.214, 8.033, 24.192], [3.577, 10.205, 20.925], [3.463, 9.326, 24.561], [8.713, 2.783, 24.188], [3.215, 2.947, 17.781], [1.47, 2.589, 19.047], [8.713, 4.041, 22.606], [6.968, 1.632, 24.617], [8.712, 8.033, 24.193], [10.461, 4.076, 24.564], [6.965, 0.196, 23.092], [10.771, 6.972, 17.299], [9.246, 2.473, 19.961], [8.579, 9.32, 20.531], [6.524, 7.866, 18.079], [3.923, 3.02, 19.788], [1.713, 2.784, 24.196], [10.902, 10.12, 16.434], [3.464, 5.446, 23.097], [10.458, 9.326, 24.565], [10.315, 8.241, 19.979], [6.647, 6.178, 16.925], [7.171, 9.052, 15.036], [10.548, 4.239, 13.134], [0.681, 2.04, 15.228], [10.608, 0.174, 20.982], [5.38, 8.855, 14.668], [8.182, 0.21, 12.599], [8.76, 2.342, 12.456], [9.1, 10.302, 18.812], [10.481, 6.832, 13.095], [6.594, 1.505, 17.65], [7.048, 0.165, 20.971], [4.563, 5.641, 12.701], [0.749, 5.584, 15.216], [1.593, 5.838, 16.99], [1.807, 5.239, 18.685], [8.757, 5.241, 18.79], [5.18, 3.601, 12.107], [1.17, 8.755, 13.345], [5.244, 6.712, 19.187], [8.506, 8.364, 12.865], [5.574, 1.338, 19.608], [3.333, 9.514, 17.228], [8.786, 5.526, 16.698], [8.676, 6.692, 14.685]]}, "run_times": ["melt and quench of 2 cells with the learned potential PET-MAD, 64 runs (168 atoms): 3,576 to 6,918 s each on 4 vCPUs (AMD EPYC, Intel Xeon).", "r²SCAN relaxation, 127 runs (168 atoms): 183 to 1,219 s each on 16 vCPUs (AMD EPYC, Intel Xeon).", "HSE06 single point, 4 runs (168 atoms): 518 to 1,259 s each on 16 vCPUs (AMD EPYC, Intel Xeon)."]}